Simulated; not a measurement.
{"formula": "Tl2HgPdF6", "space_group": "Fm-3m", "property": "band gap", "method": {"name": "HSE06, without phonons or spin–orbit coupling", "program": "dft", "known_error": "In our one test on a magnet of a 4d or 5d metal HSE06's gap was about 2 eV wider than the measured one, and in 44 magnetic insulators of 3d metals it missed by 0.7 eV on average."}, "notes": ["Whether the gap is direct is judged in the zone of the magnetic cell, which is twice as large as the crystal's primitive cell and folds its bands.", "Spin–orbit coupling, which is left out, may change this gap.", "The remaining notes are on the crystal's structure and ground state.", "r²SCAN can choose the wrong magnetic order, or give one to a crystal that really has none."], "caution": "The crystal's structure or ground state is in some doubt; see the notes after the results.", "structure": {"cell": {"a": 8.831}, "sites": [["Tl", "8c", 0.25, 0.25, 0.25], ["Hg", "4a", 0, 0, 0], ["Pd", "4b", 0.5, 0.5, 0.5], ["F", "24e", 0.2573, 0, 0]], "relaxed_in": "r²SCAN", "starting_structure": "a calculated one from the Open Quantum Materials Database"}, "values": {"band_gap_eV": 2.18, "gap_type": "indirect", "least_direct_gap_eV": 2.65, "band_gap_with_spin_orbit_eV": null}, "ground_state": {"method": "r²SCAN", "program": "dft", "energy_above_hull_meV_per_atom": 37, "band_gap_eV": 0.72, "band_gap_with_spin_orbit_eV": 0.67, "magnetic_order": "antiferromagnetic"}, "notes_on_the_results": {"notes": ["HSE06 with spin–orbit coupling isn't set up here for magnets. The change that the coupling makes in r²SCAN would leave a gap of 2.13 eV, but what it does to this partly filled shell there needn't hold in HSE06.", "The remaining notes are on the crystal's structure and ground state.", "In its magnetic order, a distortion strains the crystal by up to 0.5%, which is averaged out in the structure that is given."]}, "run_times": {"this_property": ["HSE06 single point with band energies (20 atoms, 32 k-points, bands at 1 k-point, spin-polarised): 48 s on 16 vCPUs (Intel Xeon)."]}}